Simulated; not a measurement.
{"formula": "YIr3", "space_group": "R-3m", "property": "Bader charges", "method": {"name": "r²SCAN, with Bader's analysis of the density", "program": "our DFT code", "known_error": "In our tests on over 100 crystals, our DFT code's and VASP's mean charges of an element differed by 0.01 e in the median, and by about 0.3 e at most, in perchlorates, where our DFT code's match a calculation with all the electrons."}, "notes": ["Sites are numbered by element in the order of the structure's list, and are given only where an element's atoms differ by 0.05 e or more.", "A Bader charge is not an oxidation state: in a salt it's usually smaller, and in an alloy it also counts how the atoms share the space.", "Our own script averages the atoms' charges, and gives any maximum of the density on a bond between two like atoms of a non-metal or metalloid to those atoms.", "Electrons between the atoms, as in an electride, count as an atom's unless the density has a maximum there.", "The values leave out spin–orbit coupling.", "The remaining notes are on the crystal's structure and ground state.", "A real form can lie above another if it is made at high pressure or temperature. DFT can also misrank two forms, as r²SCAN puts rutile above anatase, and hcp Co above bcc."], "caution": "The crystal's structure or ground state is in some doubt; see the notes after the results.", "values": {"mean_charges_e": {"Y": 1.8, "Ir": -0.6}, "charges_of_unlike_sites_e": {"Y1": 1.86, "Y2": 1.78, "Ir1": -0.85, "Ir2": -0.4, "Ir3": -0.63}, "mean_basin_volumes_Å3": {"Y": 14.1, "Ir": 18.7}}, "structure": {"cell": {"a": 5.276, "c": 26.2}, "sites": [["Y", "3a", 0, 0, 0], ["Y", "6c", 0, 0, 0.1391], ["Ir", "3b", 0, 0, 0.5], ["Ir", "6c", 0, 0, 0.3325], ["Ir", "18h", 0.1658, 0.8342, 0.4151]], "relaxed_in": "r²SCAN", "starting_structure": "a calculated one from the Materials Project"}, "ground_state": {"method": "r²SCAN", "program": "our DFT code", "energy_above_hull_meV_per_atom": 12, "magnetic_order": "none"}, "notes_on_the_results": {"notes": ["The remaining notes are on the crystal's structure and ground state.", "Another structure of this formula, one built by analogy with a form of YRh₃, in space group P6_3/mmc, lies 8 meV per atom below the crystal."]}, "run_times": {"this_property": ["Our DFT code, r²SCAN single point with Bader charges (12 atoms, 500 k-points): 31 s on 4 vCPUs (AMD EPYC)."]}}